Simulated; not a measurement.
{"formula": "TiNbAl2", "space_group": "I-4m2", "property": "relaxed structure and formation energy", "method": {"name": "r²SCAN", "program": "dft", "known_error": "On alloys and other crystals with few anions or none in our tests, it missed measured formation enthalpies by 0.05 eV per atom and volumes by 1.5% on average. Its competing phases and elements may have used any of our builds. Put on one zero, their energies agreed within 0.13 meV per atom in nine of ten, but about one magnetic run in fifty ended in another state."}, "notes": ["A learned potential took the relaxation's first steps, and DFT finished it. No distortion of lower symmetry was looked for, except any that an order of spins or orbitals brings, so the crystal may be unstable against one.", "The hull is built from a list of measured and predicted phases of these elements, in the same method. Most of those were relaxed by a learned potential and then loosely by DFT, which in a few left the potential's cell as it was.", "In our tests the cohesive energies of 22 transition metals missed by 0.4 eV per atom on average, and a compound carries its elements' errors in proportion.", "The states at the Fermi level are averaged over about 0.1 eV.", "A label such as Al1 counts that element's sites, in the structure's order.", "The formation energy is relative to ω-Ti (lower in r²SCAN than its usual form), bcc Nb and fcc Al."], "values": {"formation_energy_eV_per_atom": -0.374, "energy_above_hull_meV_per_atom": 54, "cohesive_energy_eV_per_atom": 4.95, "band_gap_eV": 0.0, "states_at_fermi_level_per_eV_per_atom": 0.66, "unenhanced_sommerfeld_coefficient_mJ_per_K2_per_mol_of_atoms": 1.56, "density_g_per_cm3": 4.91, "volume_Å3_per_atom": 16.45, "magnetic_order": "none", "dimensions_of_bonding": 3, "is_polar": false, "nearest_neighbours_Å": {"Nb–Al": 2.74, "Ti–Al": 2.74}, "neighbours": {"Ti": "8 Al (4 at 2.74 and 4 at 2.93 Å) and 4 Nb at 2.93 Å [cuboctahedron]", "Nb": "8 Al (4 at 2.74 and 4 at 2.93 Å) and 4 Ti at 2.93 Å [cuboctahedron]", "Al1": "4 Ti at 2.74 Å, 4 Nb at 2.93 Å and 4 Al at 2.93 Å [cuboctahedron]", "Al2": "4 Nb at 2.74 Å, 4 Ti at 2.93 Å and 4 Al at 2.93 Å [cuboctahedron]"}, "shortest_distances_of_other_pairs_Å": {"Ti–Ti": 3.87, "Nb–Nb": 3.87}, "lowest_mixture_of_other_formulas": [{"formula": "Ti5NbAl6", "space_group": "Immm", "share_of_atoms": 0.6, "formation_energy_eV_per_atom": -0.441, "structure_is_by_analogy": true}, {"formula": "Nb2Al", "space_group": "P4_2/mnm", "share_of_atoms": 0.24, "formation_energy_eV_per_atom": -0.349, "structure_is_from": "the Materials Project"}, {"formula": "NbAl3", "space_group": "I4/mmm", "share_of_atoms": 0.16, "formation_energy_eV_per_atom": -0.481, "structure_is_from": "the Materials Project"}], "energy_above_that_mixture_meV_per_atom": 51}, "structure": {"cell": {"a": 3.871, "c": 8.781}, "sites": [["Ti", "2a", 0, 0, 0], ["Nb", "2c", 0, 0.5, 0.25], ["Al", "2b", 0, 0, 0.5], ["Al", "2d", 0, 0.5, 0.75]], "relaxed_in": "r²SCAN", "before_relaxation": {"source": "a calculated one from the Alexandria database", "space_group": "I-4m2", "cell": {"a": 3.882, "c": 8.817}, "sites": [["Ti", "2a", 0, 0, 0], ["Nb", "2c", 0, 0.5, 0.25], ["Al", "2b", 0, 0, 0.5], ["Al", "2d", 0, 0.5, 0.75]]}}, "notes_on_the_results": {"notes": ["The crystal lies 54 meV per atom above another structure of this formula, one from Alexandria in space group P4/mmm. That structure has a formation energy of −0.428 eV per atom and 16.3 Å³ per atom, and is listed with 4 atoms in its primitive cell. On its own mesh of k-points, that structure's gap is zero in r²SCAN.", "No lower state came from starting with parallel or opposed spins."]}, "run_times": {"relaxation_and_ground_state": ["The learned potential PET-MAD, first guess at the structure, which DFT may not use (4 atoms): 12 s on 4 vCPUs (AMD EPYC).", "r²SCAN single point, 8 runs: from 7 s (4 atoms, 512 k-points, light settings) to 34 s (8 atoms, 256 k-points, spin-polarised, light settings) on 4 vCPUs (Intel Xeon), summing to 2.3 min.", "r²SCAN relaxation (4 atoms, 600 k-points, 5 steps): 18 s on 4 vCPUs (Intel Xeon).", "r²SCAN relaxation (4 atoms, 3,200 k-points, 5 steps): 13 s on 16 vCPUs (Intel Xeon).", "r²SCAN single point with band energies (4 atoms, 800 k-points, bands at 278 k-points): 16 s on 4 vCPUs (Intel Xeon).", "Together these used 16 vCPU-minutes."]}}